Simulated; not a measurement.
{"formula": "Ba2GaNbO6", "space_group": "Fm-3m", "property": "lattice thermal conductivity", "of": {"temperature_K": 600}, "method": {"name": "the phonons' Boltzmann equation with three-phonon, four-phonon and isotope scattering, and wave-like tunnelling between branches, on forces from r²SCAN", "program": "The DFT code, phono3py 4.13 and FourPhonon 1.3, with our own scripts for the force constants", "known_error": "In our test of r²SCAN near 300 K on 7 crystals with such strongly damped phonons, it was typically a factor of 1.4 from the measured value, and mostly too low."}, "notes": ["The crystal is taken as perfectly ordered, and any mixing of its elements on one kind of site, as in a solid solution, would usually lower the conductivity, and greatly if their masses differ widely.", "The conductivity is a mean over directions, for the perfect lattice as it is at 0 K, whether or not that survives to this temperature.", "The force constants were fitted to the forces in 52 randomly displaced supercells, with Born charges found by perturbation theory with r²SCAN.", "The strongest bonds set the cubic forces' share, which says little of a loosely held atom.", "The carriers' medians are weighted by the heat that each mode carries, and that of the free path needn't be the product of the other two. These medians follow whichever modes still carry the heat, so more scattering can raise them.", "Branches are counted from the lowest at each wavevector.", "The phonons' mesh has 729 wavevectors, and a listed mode's share of the heat is that of all its equivalent wavevectors together. The modes nearest Γ also stand for the longer waves that the mesh misses, so their shares, and those of the lowest frequencies, depend on the mesh.", "Tunnelling between branches is in the conductivity, and is left out of the shares of the heat and of the medians.", "Wavevectors q are in the reciprocal axes of the conventional cell.", "The remaining notes are on the crystal's structure and ground state.", "In a wide-gap oxide of Ti, V, Nb, Ta, Mo or W, the gap in r²SCAN is typically 0 to 15% below the measured edge of absorption, by our tests."], "caution": "Some of these results are doubtful; see the notes after them.", "values": {"conductivity_W_per_m_K": 3.8, "isotopically_pure_conductivity_W_per_m_K": 3.8, "conductivity_in_100_nm_grains_W_per_m_K": 3.1, "frequency_below_which_heat_is_carried_in_100_nm_grains_cm-1": {"50%": 95, "90%": 333}, "percent_of_heat_by_the_lowest_three_branches_in_100_nm_grains": 54, "lattice_thermal_diffusivity_mm2_per_s": 1.3, "isochoric_heat_capacity_MJ_per_m3_K": 2.98, "heat_carriers": {"median_free_path_nm": 11, "median_speed_km_per_s": 3.3, "median_lifetime_ps": 3.2, "percent_of_heat_capacity_that_carries_half_the_heat": 1.0}, "frequency_below_which_heat_is_carried_cm-1": {"50%": 82, "90%": 305}, "percent_of_heat_by_frequency_cm-1": {"0 to 50": 16, "50 to 100": 45, "100 to 150": 7, "150 to 200": 10, "200 to 250": 5, "250 to 300": 6, "300 to 350": 4, "350 to 400": 3, "over 400": 4}, "percent_of_heat_by_branch": {"1": 17, "2": 23, "3": 24, "4": 1, "5": 2, "6": 2, "7 to 30": 32}, "modes_that_carry_the_most_heat": [{"branch": 3, "at": "q = (1/9, 1/9, 1/9)", "equivalent_wavevectors": 8, "frequency_cm-1": 54, "speed_km_per_s": 6.6, "lifetime_ps": 14, "percent_of_heat": 12.6}, {"branch": 1, "at": "q = (2/9, 0, 0)", "equivalent_wavevectors": 6, "frequency_cm-1": 37, "speed_km_per_s": 3.8, "lifetime_ps": 28, "percent_of_heat": 5.8}, {"branch": 2, "at": "q = (2/9, 0, 0)", "equivalent_wavevectors": 6, "frequency_cm-1": 37, "speed_km_per_s": 3.8, "lifetime_ps": 28, "percent_of_heat": 5.8}, {"branch": 2, "at": "q = (2/9, 2/9, 0)", "equivalent_wavevectors": 12, "frequency_cm-1": 52, "speed_km_per_s": 3.5, "lifetime_ps": 15, "percent_of_heat": 4.2}, {"branch": 3, "at": "q = (1/3, 1/9, 1/9)", "equivalent_wavevectors": 24, "frequency_cm-1": 93, "speed_km_per_s": 5.1, "lifetime_ps": 3.3, "percent_of_heat": 3.7}, {"branch": 3, "at": "q = (2/9, 2/9, 0)", "equivalent_wavevectors": 12, "frequency_cm-1": 83, "speed_km_per_s": 5.6, "lifetime_ps": 4.6, "percent_of_heat": 3.4}, {"branch": 2, "at": "q = (1/3, 1/9, 1/9)", "equivalent_wavevectors": 24, "frequency_cm-1": 57, "speed_km_per_s": 3.3, "lifetime_ps": 7.0, "percent_of_heat": 3.2}, {"branch": 1, "at": "q = (1/9, 1/9, 1/9)", "equivalent_wavevectors": 8, "frequency_cm-1": 27, "speed_km_per_s": 3.3, "lifetime_ps": 10.0, "percent_of_heat": 2.2}], "heat_capacity_weighted_anharmonic_linewidth_percent_of_frequency": 5.8, "cubic_forces_at_classical_thermal_displacements_percent_of_harmonic": 20, "four_phonon_percent_of_heat_carrying_phonons_scattering": 11, "tunnelling_percent_of_conductivity": 18}, "structure": {"cell": {"a": 8.064}, "sites": [["Ba", "8c", 0.25, 0.25, 0.25], ["Ga", "4a", 0, 0, 0], ["Nb", "4b", 0.5, 0.5, 0.5], ["O", "24e", 0.2516, 0, 0]], "relaxed_in": "r²SCAN", "starting_structure": "a calculated one from the Alexandria database"}, "ground_state": {"method": "r²SCAN", "program": "dft", "energy_above_hull_meV_per_atom": 0, "magnetic_order": "none"}, "notes_on_the_results": {"notes": ["The conductivity would be 11% higher without four-phonon scattering, and unchanged in the relaxation-time approximation.", "Our own correction for the longest sound waves, which phono3py's mesh samples poorly, gives 12% of the conductivity.", "The grains' walls are taken to scatter every phonon. The conductivity in grains includes 0.66 W/(m K) of tunnelling, which was calculated again with the walls' scattering added to the modes' widths.", "Tunnelling isn't calculated again for the mean values without four-phonon scattering and with one isotope of each element, but is held at 0.66 W/(m K).", "By the fitted force constants, the lowest optical mode at Γ is 131 cm⁻¹, with 100% of its kinetic energy on Ba; and the lowest mode of the waves that double the cell, at L, is 93 cm⁻¹, moving the atoms mostly across the wavevector, with 79% of its kinetic energy on Ba and 14% on Nb. A mode can be low because its atoms are heavy, so these shares needn't show which atom is held most loosely.", "At 600 K its phonons are strongly damped. Heat then also shifts their frequencies, which is left out, and can change the value by a third or more.", "A separate calculation of its harmonic spectrum, by frozen waves, found no imaginary mode at its own wavevectors."]}, "run_times": {"this_property": ["Drawing of randomly displaced supercells: 1 s on 4 vCPUs (AMD EPYC).", "r²SCAN single point, 40 runs: from 11 s (30 atoms, 9 k-points) to 25 s (40 atoms, 12 k-points) on 4 vCPUs (AMD EPYC), summing to 13 min.", "r²SCAN single point, 16 runs (50 atoms): from 7 s to 11 s (both of those: 9 k-points) on 16 vCPUs (AMD EPYC), summing to 2.4 min.", "r²SCAN DFPT permittivity and Born charges with their ground state (10 atoms, 4×4×4 k-mesh, further k-points of its own for the field's response): 11 s on 4 vCPUs (AMD EPYC).", "phono3py and FourPhonon, phonon Boltzmann transport with three-phonon scattering and randomly sampled four-phonon processes, after a fit of force constants to given forces (10 atoms, 729 three-phonon q-points): 64 s on 16 vCPUs (AMD EPYC).", "Together these used 1.8 vCPU-hours."]}}